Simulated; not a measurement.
{"formula": "CeMo3(BO3)4", "space_group": "R32", "property": "orbital make-up of the electronic states", "method": {"name": "r²SCAN+U (U = 1 eV on Ce and 2.7 eV on Mo), with Löwdin's projections of the states", "program": "dft", "known_error": "We haven't tested it with a U on an f shell, and without a U another choice of orbitals often changes a share by 10 to 60% of itself, and typically moves a centre by 0.1 eV, or by 0.3 for an early metal's d and 0.7 for a metal's p."}, "notes": ["The DFT code projects the states on free atoms' orbitals, made orthogonal by Löwdin's method, and our own script averages over energy, so counts and shares are approximate.", "A shell's centre is the mean energy of the middle 80% of its filled states, over all its element's atoms, and its marks are the means around their 10% and 90% points. Its count includes its share of the bonds, so a formally empty shell has one too.", "What a shell has below the lowest energy that is counted, as in the 2s bands of N, O and F, is left out, so its count can be short.", "Energies are from the valence-band top, and states are counted down to −12 eV. A shell may have gaps between its marks, so its centre is a mean and needn't be a level. Weight in a distant band can pull a mark far out, and the centre too.", "The U lowers the filled states of the shell that it acts on and raises the empty ones, so these figures depend on its size.", "The shares of the highest filled and the lowest empty state are means over any states that are degenerate with them. Those within 0.3 eV can differ, since a flatter band nearby can outweigh that state.", "Most metals' empty p shells aren't projected on, so their neighbours' counts and shares take in part of that weight.", "The d shell of Ce is wide enough to take in part of the neighbours' states, so its weight in the filled states can be too high.", "These states are calculated without spin–orbit coupling, which would split Ce 4f.", "The remaining notes are on the crystal's structure and ground state.", "The gap in r²SCAN+U may be too narrow, but a U on Mo or W can also open a gap in a crystal that is really a metal.", "r²SCAN+U can choose the wrong magnetic order, or give one to a crystal that really has none."], "caution": "The crystal's structure or ground state is in some doubt; see the notes after the results.", "structure": {"cell": {"a": 9.854, "c": 8.031}, "sites": [["Ce", "3a", 0, 0, 0], ["Mo", "9d", 0.5525, 0, 0], ["B", "3b", 0, 0, 0.5], ["B", "9e", 0.4448, 0, 0.5], ["O", "9e", 0.5853, 0, 0.5], ["O", "9e", 0.8606, 0, 0.5], ["O", "18f", 0.0229, 0.2141, 0.177]], "relaxed_in": "r²SCAN+U (U = 1 eV on Ce and 2.7 eV on Mo)", "starting_structure": "a calculated one from the Alexandria database"}, "values": {"filled_shells": {"Ce 5d": {"electrons_per_atom": 1.0, "centre_eV": -5.02, "lower_mark_eV": -7.6, "upper_mark_eV": -2.4}, "Ce 4f": {"electrons_per_atom": 1.2, "centre_eV": -0.19, "lower_mark_eV": -3.1, "upper_mark_eV": 0.0}, "Mo 4d": {"electrons_per_atom": 4.0, "centre_eV": -3.2, "lower_mark_eV": -7.5, "upper_mark_eV": -1.0}, "B 2p": {"electrons_per_atom": 1.0, "centre_eV": -6.59, "lower_mark_eV": -7.6, "upper_mark_eV": -4.1}, "O 2p": {"electrons_per_atom": 4.9, "centre_eV": -4.97, "lower_mark_eV": -7.9, "upper_mark_eV": -2.5}}, "shares_within_0.3_eV_of_the_valence_band_top_percent": {"Ce 4f": 98, "O 2p": 1}, "shares_within_0.3_eV_of_the_conduction_band_bottom_percent": {"Ce 4f": 97, "O 2p": 1, "Ce 5d": 1}, "shares_of_the_highest_filled_state_percent": {"Ce 4f": 98, "O 2p": 1}, "shares_of_the_lowest_empty_state_percent": {"Ce 4f": 97, "B 2p": 1, "O 2p": 1}}, "ground_state": {"method": "r²SCAN+U", "program": "dft", "energy_above_hull_meV_per_atom": 27, "magnetic_order": "antiferromagnetic"}, "notes_on_the_results": {"notes": ["The remaining notes are on the crystal's structure and ground state.", "The electrons with a U may settle in several states, and this is the lowest that a search found in this cell.", "A U works against bonds between atoms of Mo or W, and favours moments in their place. In this crystal, atoms of Mo or W have moments, and their polyhedra share edges or faces. Not all such neighbours really bond. But if these do, their moments, their couplings and the gap may be false, and a form with shorter bonds may be more stable. An oxide may also seem much more stable than it is: of 36 with such moments, the U lowered the energy above the hull in 28, and by over 100 meV per atom in 11."]}, "run_times": {"this_property": ["r²SCAN+U single point with density of states (40 atoms, 75 k-points, 500-point k-mesh for the density of states, spin-polarised): 9.4 min on 16 vCPUs (Intel Xeon)."]}}